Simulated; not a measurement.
{"formula": "BaSr3Ca2", "space_group": "Cmcm", "property": "relaxed structure and formation energy", "method": {"name": "r²SCAN", "program": "dft", "known_error": "On alloys and other crystals with few anions or none in our tests, it missed measured formation enthalpies by 0.05 eV per atom and volumes by 1.5% on average. Its competing phases and elements may have used any of our builds. Put on one zero, their energies agreed within 0.13 meV per atom in nine of ten, but about one magnetic run in fifty ended in another state."}, "notes": ["A learned potential took the relaxation's first steps, and DFT finished it. No distortion of lower symmetry was looked for, except any that an order of spins or orbitals brings, so the crystal may be unstable against one.", "The hull is built from a list of measured and predicted phases of these elements, in the same method. Most of those were relaxed by a learned potential and then loosely by DFT, which in a few left the potential's cell as it was.", "The states at the Fermi level are averaged over about 0.1 eV.", "A label such as Sr1 counts that element's sites, in the structure's order.", "The formation energy is relative to bcc Ba, fcc Sr (ferromagnetic in r²SCAN, unlike the real metal; the moments lower that metal by about 8 meV per Sr atom) and fcc Ca."], "caution": "Some of these results are doubtful; see the notes after them.", "values": {"formation_energy_eV_per_atom": 0.067, "energy_above_hull_meV_per_atom": 78, "cohesive_energy_eV_per_atom": 1.86, "band_gap_eV": 0.0, "states_at_fermi_level_per_eV_per_atom": 0.62, "unenhanced_sommerfeld_coefficient_mJ_per_K2_per_mol_of_atoms": 1.46, "density_g_per_cm3": 2.5, "volume_Å3_per_atom": 53.23, "magnetic_order": "ferromagnetic", "kind_of_order_is_decided_in_this_method": false, "net_moment_μB_per_formula_unit": 1.32, "dimensions_of_bonding": 3, "is_polar": false, "nearest_neighbours_Å": {"Ba–Sr": 3.73, "Sr–Ca": 4.07}, "neighbours": {"Ba": "6 Sr at 3.73 to 4.24 Å and 4 Ca at 4.22 Å", "Sr1": "4 Ba (1 at 3.73, 1 at 3.74 and 2 at 4.09 Å), 4 Ca at 4.11 Å and 2 Sr at 4.29 Å", "Sr2": "6 Ca (2 at 4.07, 2 at 4.27 and 2 at 4.37 Å), 5 Sr (2 at 4.09, 1 at 4.29 and 2 at 4.67 Å) and 1 Ba at 4.24 Å", "Ca": "8 Sr at 4.07 to 4.37 Å, 2 Ca at 4.08 Å and 2 Ba at 4.22 Å"}, "lowest_mixture_of_other_formulas": [{"formula": "Sr2Ca", "space_group": "P-3m1", "share_of_atoms": 0.712, "formation_energy_eV_per_atom": -0.01, "structure_is_from": "our own calculations"}, {"formula": "Ba13Sr2", "space_group": "P-1", "share_of_atoms": 0.192, "formation_energy_eV_per_atom": -0.022, "structure_is_from": "Alexandria"}, {"formula": "Ca", "share_of_atoms": 0.096}], "energy_above_that_mixture_meV_per_atom": 78}, "structure": {"cell": {"a": 20.933, "b": 7.472, "c": 8.167}, "sites": [["Ba", "4c", 0, 0.2331, 0.25], ["Sr", "4c", 0, 0.7341, 0.25], ["Sr", "8g", 0.1832, 0.9922, 0.25], ["Ca", "8e", 0.3516, 0, 0]], "relaxed_in": "r²SCAN", "before_relaxation": {"source": "a calculated one from the Alexandria database", "space_group": "Cmcm", "cell": {"a": 20.657, "b": 7.486, "c": 8.05}, "sites": [["Ba", "4c", 0, 0.2187, 0.25], ["Sr", "4c", 0, 0.7204, 0.25], ["Sr", "8g", 0.1819, 0.9893, 0.25], ["Ca", "8e", 0.3499, 0, 0]]}}, "notes_on_the_results": {"notes": ["A rougher run with slight opposed spins ended close enough in energy to parallel spins that those may not be the lowest, so the kind of order isn't decided.", "Another structure of this formula, one from Alexandria in space group P4/mmm, lies 35 meV per atom below the crystal. That structure has a formation energy of 0.032 eV per atom and 53.3 Å³ per atom, and is listed with 6 atoms in its primitive cell. On its own mesh of k-points, that structure's gap is zero in r²SCAN.", "DFT often gives a metal weak moments that the real one lacks, so this one's may not be real.", "In its magnetic order, a distortion shifts atoms by up to 0.01 Å, which is averaged out in the structure that is given."]}, "run_times": {"relaxation_and_ground_state": ["The learned potential PET-MAD, first guess at the structure, which DFT may not use (12 atoms): 14 s on 4 vCPUs (AMD EPYC).", "r²SCAN single point, 2 runs (12 atoms): 19 s (75 k-points, light settings) and 70 s (3×3×3 k-mesh, spin-polarised) on 4 vCPUs (Intel Xeon).", "r²SCAN single point, 14 runs (spin-polarised, light settings): from 9 s (12 atoms, 75 k-points) to 1.7 min (24 atoms, 50 k-points) on 16 vCPUs, summing to 12 min.", "r²SCAN relaxation, 7 runs (12 atoms): from 20 s (75 k-points, 5 steps) to 3.4 min (75 k-points, spin-polarised, 5 steps) on 16 vCPUs, summing to 8.6 min.", "r²SCAN single point with band energies (12 atoms, 144 k-points, bands at 82 k-points, spin-polarised): 3.7 min on 16 vCPUs (Intel Xeon).", "Together these used 6.5 vCPU-hours."]}}